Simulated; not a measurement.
{"property": "adsorption energy", "adsorbate": "Hhfac", "adsorbate_name": "hexafluoroacetylacetone (enol)", "adsorbate_formula": "C5H2F6O2", "surface": "bare wurtzite ZnO(10-10)", "series": ["Adsorption of Hhfac on the bare nonpolar faces of hexagonal semiconductors, changing the compound", "Adsorption of Hhfac on bare oxides, changing the oxide", "Adsorption of Hhfac on wurtzite ZnO(10-10), changing how the surface is ended"], "definition": "The energy of the slab with one adsorbate, less those of the relaxed clean slab and the free adsorbate, so that a negative one means binding. It has no zero-point, thermal or spin–orbit term.", "method": "Plane-wave PAW DFT, with a dipole correction and Gaussian smearing of 0.01 eV, extrapolated to none. r²SCAN+rVV10 relaxed the slabs at a cutoff of 570 eV with the Γ point. rev-vdW-DF2, RPBE-D3, HSE06-D3 and ωB97M-V are self-consistent single points on those structures, at 510 eV (570 for ωB97M-V). D3 is the dftd3 library's, with zero damping for RPBE and Becke–Johnson damping for HSE06. The free adsorbate is in a box, at Γ, relaxed from a conformer that the learned potential OrbMol chose. The DFT code's cutoffs are the middle of a smooth edge, and its single points have its search for lower electronic states. The slab's runs have no spin, and that with the adsorbate was tested for a magnetic state.", "slab": "The slab was cut from the bulk crystal, with 4 bilayers, of which the lowest 2 are held. Its back is bare and relaxed. Its cell has 64 Zn and 64 O, and one adsorbate on one side, which is 0.75 per nm².", "search": "The learned potential PET-MAD with D3 and another learned potential proposed poses from 240 starts and 48 further moves. DFT took a few steps in 13 trials, and went on to relax 5. The search was for the whole molecule, and didn't look for its reactions, whose products may lie much lower. Starts were put in contact, so a barrier may lie between the gas and a structure here.", "known_errors": "Against 25 measured energies of small molecules on bare MgO, TiO₂ and ZnO, r²SCAN+rVV10 passed our check. It missed them by 0.12 eV on average (20% of their mean), always binding too strongly, and changes between like cases by 0.08 eV (23%). The other methods' errors in the energies were 9% in rev-vdW-DF2, 17% in RPBE-D3, 24% in HSE06-D3 and 19% in ωB97M-V. None of those adsorbates had F, so this case counts as unchecked. In 76 adsorptions of molecules on silicon and, less often, its oxide and nitride, mostly weak ones, the mean differences from our values corrected to CCSD(T) were 8% (0.05 eV) for r²SCAN+rVV10, 10% for rev-vdW-DF2, 12% for ωB97M-V, 15% for RPBE-D3 and 17% for HSE06-D3. In 70 random cases, two searches that were at least as thorough as this one differed by over 0.05 eV in five (by up to 1.2 eV, or about 50%), and in a sixth only one of them found a minimum with the molecule whole. So a lower structure is missed in a few per cent or more. In 25 cases, 1.3 to 2 times the area moved the energy by 0.02 eV on average (1%), and 0.19 at most. In 27 cases on nine crystalline faces, a slab half as thick again moved it by 0.01 eV on average (1%) and 0.08 at most, but on rutile TiO₂(110) the thickness moved it by up to 0.3 eV (12%).", "adsorption_energy_eV": {"r²SCAN+rVV10": -2.02, "rev-vdW-DF2": -1.51, "RPBE-D3": -1.36, "HSE06-D3": -1.93, "ωB97M-V": -2.14}, "agreement": "The 5 functionals agree on the sign. They span 0.78 eV, or 39% of r²SCAN+rVV10's value.", "lower_product_from_another_start": {"about": "So in r²SCAN+rVV10 the whole adsorbate is at best metastable. The barrier to this wasn't calculated and may be high, and other products may lie lower.", "binding": "It is split into C5HF6O2 (bonded to the surface's Zn) and H (bonded to the surface's O). Within the adsorbate 1 O–H bond opened.", "energy_from_the_same_zero_eV": {"r²SCAN+rVV10": -2.64, "rev-vdW-DF2": -2.18, "RPBE-D3": -2.23, "HSE06-D3": -2.47, "ωB97M-V": -2.73}}, "log10_of_the_desorption_rate_per_s": {"about": "Only an estimate, which takes the binding energy for the barrier. Its prefactor of 1e16 per second is assumed, and could be off by two or three powers of ten. Each 0.1 eV of error in the energy is about another, and r²SCAN+rVV10 mostly binds too strongly, so the true rate is probably higher, and may lie outside the range. A reaction may come first.", "150 °C": {"r²SCAN+rVV10": -8, "range_over_the_functionals": [-9, 0]}, "300 °C": {"r²SCAN+rVV10": -2, "range_over_the_functionals": [-3, 4]}}, "in_r²SCAN+rVV10": {"geometry": {"about": "A bond here is a distance within 0.4 Å of the sum of two covalent radii, or 0.3 Å with H.", "binding": "1 of its C is bonded to 1 O of the surface; 1 of its O is bonded to 1 Zn of the surface; 1 of its C is bonded to 1 Zn of the surface. It donates 1 hydrogen bond.", "bonds_to_the_surface": {"adsorbate C (which had bonds to 2 C and 1 O) to surface O (which had bonds to 3 Zn)": {"ang": [1.48], "bond_index_ICOBI": [0.85]}, "adsorbate O (which had bonds to 1 C) to surface Zn (which had bonds to 3 O)": {"ang": [1.99], "bond_index_ICOBI": [0.19]}, "adsorbate C (which had bonds to 2 C and 1 H) to surface Zn (which had bonds to 3 O)": {"ang": [2.11], "bond_index_ICOBI": [0.25]}}, "hydrogen_bonds_ang": [{"adsorbate O–H···O": 1.5}], "height_of_its_lowest_C_over_the_outermost_O_ang": 1.55, "its_most_changed_bonds_free_and_adsorbed_ang": {"C–C": [[1.363, 1.534], [1.518, 1.546], [1.428, 1.406], [1.541, 1.547]], "C–O": [[1.307, 1.359], [1.233, 1.257]], "C–F": [[1.338, 1.375], [1.324, 1.345], [1.345, 1.33], [1.338, 1.325]]}, "largest_move_in_the_slab_but_for_H_ang": {"Zn": 0.48}, "shortest_distance_to_its_periodic_images_ang": 4.32}, "parts_of_the_energy_eV": {"straining_the_slab": 1.32, "straining_the_adsorbate": 2.51, "between_its_periodic_images_without_the_slab": -0.01, "joining_the_two_in_those_shapes": -5.84}, "rVV10's_term_within_the_whole_eV": -0.6, "bader_charges_e": {"net_on_the_adsorbate's_atoms": -0.2, "at_its_closest_bonds_before_and_after": {"adsorbate C (which had bonds to 2 C and 1 O)": [0.7, 1.12], "surface O (which had bonds to 3 Zn)": [-1.24, -1.17], "adsorbate O (which had bonds to 1 C)": [-1.15, -1.23], "adsorbate C (which had bonds to 2 C and 1 H)": [0.01, -0.24]}}, "dipole_of_the_free_adsorbate_debye": 0.79, "shift_of_the_vacuum_level_on_adsorption_eV": 0.47, "other_relaxed_structures": [{"binding": "1 of its C is bonded to 1 O of the surface; 1 of its O is bonded to 1 Zn of the surface. Within the slab 1 Zn–O bond opened and 1 Zn–O bond formed.", "closest_bonds": ["adsorbate C (which had bonds to 2 C and 1 O) to surface O (which had bonds to 3 Zn), 1.41 Å", "adsorbate O (which had bonds to 1 C) to surface Zn (which had bonds to 3 O), 1.92 Å"], "energy_from_the_same_zero_eV": -1.66}], "structure": {"about": "In Å, from the slab's nearest atom, with z along the outward normal.", "cell_ang": [[12.903, 0.0, 0.0], [0.0, 10.392, 0.0], [0.0, 0.0, 30.0]], "adsorbate": ["O -2.51 -2.30 1.73", "C -1.31 -2.37 2.12", "C -0.24 -1.51 1.87", "C -0.39 -0.05 1.43", "O -1.59 0.56 1.65", "C 0.60 0.83 2.22", "F 1.86 0.40 2.13", "F 0.27 0.91 3.50", "F 0.59 2.12 1.72", "C -1.02 -3.61 3.00", "F 0.29 -3.91 3.07", "F -1.44 -3.37 4.25", "F -1.66 -4.69 2.54", "H 0.66 -1.72 2.44", "H -2.33 0.20 1.03"], "nearest_atoms_of_the_slab": ["O 0.00 0.00 0.00", "O -3.12 -0.08 -0.21", "Zn -3.09 -1.99 -0.14", "Zn 0.11 -2.16 -0.10", "Zn -1.58 0.58 -1.13", "Zn 0.08 3.36 -0.34", "O 3.31 -0.07 -0.15", "O 1.67 2.53 -1.06", "O -1.48 -2.63 -1.08", "Zn 1.72 0.58 -0.94", "O -3.12 -5.26 -0.16", "Zn -4.76 0.54 -0.95", "O 0.09 -5.19 -0.12", "O -1.49 2.53 -1.09", "Zn -1.53 -4.60 -0.96", "O -4.70 -2.66 -1.03", "Zn -3.12 3.32 -0.45", "Zn 3.30 3.33 -0.45", "O 1.69 -2.65 -1.05", "Zn 3.35 -1.89 -0.46"]}}, "orbital_levels_from_the_vacuum_eV": {"about": "A thin slab's edges differ from a thick crystal's, and may be those of either face. An empty level within 1.2 eV of the vacuum is left out.", "r²SCAN+rVV10": {"clean_slab_over_the_whole_zone": {"highest_filled": -5.9, "lowest_empty": -4.64}, "free_adsorbate": {"highest_filled": -7.6, "lowest_empty": -3.84}, "with_the_adsorbate_on_the_mesh": {"highest_filled": -6.39, "lowest_empty": -5.08, "shares_of_those_on_the_adsorbate": [0.0, 0.02]}}, "HSE06": {"clean_slab_over_the_whole_zone": {"highest_filled": -6.7, "lowest_empty": -4.16}, "free_adsorbate": {"highest_filled": -8.16, "lowest_empty": -3.49}, "with_the_adsorbate_on_the_mesh": {"highest_filled": -7.25, "lowest_empty": -4.65, "shares_of_those_on_the_adsorbate": [0.0, 0.01]}}}, "runs_below": "They are those on the slab with its adsorbate, and any that ran out of memory. The references' had like inputs, and are left out with their warnings. The first steps were stopped after six on purpose, which the DFT code can call a failure.", "run_times": ["relaxations with a learned potential, and not DFT (143 atoms): 76 s on one shared H100.", "search for poses with the learned potential PET-MAD-S 1.6.0 and D3 (143 atoms): 1,389 s on 16 vCPUs (AMD EPYC).", "r²SCAN+rVV10 first steps from several poses in the DFT code, 4 runs (143 atoms): 185 to 506 s each on 8 vCPUs (AMD EPYC).", "r²SCAN+rVV10 relaxation, 5 runs (143 atoms): 47 to 428 s each on 8 vCPUs (AMD EPYC, Intel Xeon).", "r²SCAN+rVV10 single point, 3 runs (143 atoms): 242 to 367 s each on 8 vCPUs (AMD EPYC, Intel Xeon).", "rev-vdW-DF2 and RPBE single points, 2 runs (143 atoms): 52 s each on 8 vCPUs (AMD EPYC).", "HSE06 single point, 2 runs (143 atoms): 617 to 681 s each on 8 vCPUs (AMD EPYC, Intel Xeon).", "run in the DFT code that needed more memory, 2 runs: 685 to 722 s each on 8 vCPUs (AMD EPYC).", "ωB97M-V single point, 2 runs (143 atoms): 1,184 to 2,016 s each on 16 vCPUs (Intel Xeon)."]}